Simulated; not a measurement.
{"formula": "NaHoCdCl6", "space_group": "P-31c", "property": "refractive index and optical absorption", "method": {"name": "r²SCAN+rVV10 by independent particles, moved to HSE06's gap, without excitons, local fields, phonons or spin–orbit coupling", "program": "our DFT code", "known_error": "We have no test with 4f electrons held in the core, and in our tests on 54 other crystals with direct gaps over 1.2 eV, it missed the refractive index measured below the gap by 3% on average."}, "notes": ["The 4f electrons of Ho are held in the core, so every transition from or to them is missing, and the real crystal can absorb light below these onsets.", "The onsets rest on HSE06's gap, which is too narrow in such halides, and leave out excitons, which lower a real edge and so take back part of that error. In our tests on five, that gap lay from 1.5 eV under the measured edge of absorption to 0.3 above it.", "The remaining notes are on the crystal's structure and ground state.", "Ho is calculated as trivalent, with its 4f electrons held in the core, so their moment and levels are left out. Its PAW file is pslibrary's, regenerated with an added f projector that was set by agreement with VASP.", "The gap in r²SCAN+rVV10 is usually too narrow, but the 4f levels that are left out, above all Pr's and Tb's, can really lie inside a wide gap, and make the real one narrower still."], "values": {"refractive_index_at_long_wavelengths": 1.75, "electronic_permittivity": 3.05, "refractive_index_at_589_nm": 1.77, "refractive_index_at_589_nm_by_polarisation": {"across c": 1.78, "along c": 1.76}, "birefringence_at_long_wavelengths": 0.022, "birefringence_at_589_nm": 0.025, "abbe_number": 40, "onset_of_direct_absorption_at_1_per_μm_eV": 5.85, "onset_above_band_gap_eV": 0.08, "onset_of_direct_absorption_at_10_per_μm_eV": 6.17, "direct_absorption_at_589_nm_per_μm": 0, "efficiency_of_an_ideal_solar_cell_0.5_μm_thick_by_direct_absorption_percent": 0.0}, "structure": {"cell": {"a": 6.674, "c": 12.105}, "sites": [["Na", "2b", 0, 0, 0], ["Ho", "2c", "1/3", "2/3", 0.25], ["Cd", "2d", "2/3", "1/3", 0.25], ["Cl", "12i", 0.0009, 0.3502, 0.1279]], "relaxed_in": "r²SCAN+rVV10", "starting_structure": "a calculated one from the Alexandria database"}, "ground_state": {"method": "r²SCAN+rVV10", "program": "our DFT code", "energy_above_hull_meV_per_atom": 6, "magnetic_order_without_4f_moments": "none"}, "notes_on_the_results": {"notes": ["Every transition is moved up by 0.83 eV, which makes the least direct gap 5.76 eV, as in HSE06. That is also its band gap.", "The transition across r²SCAN+rVV10's least direct gap, at Γ, is weak: its Kane energy 2|p|²/m is 0.84 eV, as a mean over polarisations (0.00 across c and 2.5 along c). The first transition at that point whose mean Kane energy is 1 eV or more lies 0.15 eV higher.", "Some polarisation reaches 1 per μm at 5.78 eV, and at 5.87 eV all of them do, a spread of 0.09 eV. By axis, it is first reached at 5.87 eV across c and 5.78 eV along c.", "Up to 13 eV, the mean ε₂, smoothed by 0.1 eV, has peaks of 3.4 at 7.1 eV, 5.5 at 9.8 eV and 3.5 at 11.3 eV."]}, "run_times": {"this_property": ["Our DFT code, HSE06 single point with band energies (18 atoms, 12 k-points, bands at 4 k-points): 89 s on 16 vCPUs (Intel Xeon).", "Our DFT code, r²SCAN+rVV10 single point with independent-particle optics (18 atoms, 48 k-points, 177 bands, k·p interpolation between the k-points): 2.1 min on 4 vCPUs (Intel Xeon).", "Our DFT code, r²SCAN+rVV10 single point with independent-particle optics (18 atoms, 48 k-points, 1 k-point for the optics, 58 empty bands): 54 s on 4 vCPUs (Intel Xeon).", "Together these used 36 vCPU-minutes."]}}